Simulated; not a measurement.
{"formula": "Cd4Se3S", "space_group": "Pmn2_1", "property": "refractive index and optical absorption", "method": {"name": "r²SCAN+rVV10 by independent particles, moved to HSE06's gap, without excitons, local fields, phonons or spin–orbit coupling", "program": "dft", "known_error": "In our tests on 54 crystals with direct gaps over 1.2 eV, it missed the refractive index measured below the gap by 3% on average, while Abbe numbers were about a quarter too high, and absorption near the edge was often only half the measured."}, "notes": ["The onsets share the error of HSE06's gap. In our tests on 150 semiconductors to which it gave 1 to 4 eV, HSE06 missed the measured gap by 0.3 eV on average, and was up to about 1 eV too narrow in ionic ones.", "The remaining notes are on the crystal's structure and ground state.", "The gap in r²SCAN+rVV10 is typically 20 to 30% too narrow, by our tests."], "caution": "Some of these results are doubtful; see the notes after them.", "structure": {"cell": {"a": 8.545, "b": 7.399, "c": 6.966}, "sites": [["Cd", "2a", 0, 0.155, 0], ["Cd", "2a", 0, 0.8301, 0.4847], ["Cd", "4b", 0.2437, 0.6706, 0.0008], ["Se", "2a", 0, 0.1633, 0.6203], ["Se", "4b", 0.2491, 0.3324, 0.121], ["S", "2a", 0, 0.8315, 0.1202]], "relaxed_in": "r²SCAN+rVV10", "starting_structure": "a calculated one from the Alexandria database"}, "values": {"refractive_index_at_long_wavelengths": 2.42, "electronic_permittivity": 5.87, "refractive_index_at_589_nm": 2.65, "refractive_index_at_589_nm_by_polarisation": {"along a": 2.64, "along b": 2.64, "along c": 2.68}, "birefringence_at_long_wavelengths": 0.011, "birefringence_at_589_nm": 0.038, "abbe_number": null, "onset_of_direct_absorption_at_1_per_μm_eV": 1.76, "onset_above_band_gap_eV": 0.04, "onset_of_direct_absorption_at_10_per_μm_eV": 3.15, "direct_absorption_at_589_nm_per_μm": 4.6, "efficiency_of_an_ideal_solar_cell_0.5_μm_thick_by_direct_absorption_percent": 26.9}, "measured": ["Measured on CdSe0.75S0.25 (alloy, P63mc): refractive index 2.38 (film, transmission)."], "ground_state": {"method": "r²SCAN+rVV10", "program": "dft", "energy_above_hull_meV_per_atom": 2, "magnetic_order": "none"}, "notes_on_the_results": {"notes": ["Every transition is moved up by 0.52 eV, which makes the least direct gap 1.72 eV, as in HSE06. That is also its band gap.", "The transition across r²SCAN+rVV10's least direct gap, at Γ, is allowed: its Kane energy 2|p|²/m is 6.37 eV, as a mean over polarisations (9.5 along a, 9.6 along b and 0.00 along c). That is summed over the 2 transitions within about 0.03 eV of the lowest. Another strong transition lies only 0.06 eV higher, and isn't counted.", "The polarisations' onsets lie close together: their spread, from where one reaches 1 per μm to where all do, is 0.06 eV.", "Up to 9 eV, the mean ε₂, smoothed, has peaks of 7.6 at 5.0 eV, 8.6 at 7.2 eV and 7.1 at 8.4 eV.", "Light of 589 nm lies above the direct gap, so the index there is the real part of a complex one, which we haven't tested and which can change fast with the wavelength. The mean index doesn't rise from 656 nm to 486, where it is 2.69 and 2.62, so it has no Abbe number.", "Sunlight (AM1.5G) offers 21.8 mA/cm² above the band gap of 1.72 eV, of which a film 500 nm thick on a mirror, with no reflection at its front, absorbs 20.5. With only the radiative loss of a perfect absorber with that gap, a film's efficiency would be 26.9%.", "Spin–orbit coupling, which is left out, narrows the band gap by 0.09 eV, and may move the onsets by as much."]}, "run_times": {"this_property": ["HSE06 single point (16 atoms, 36 k-points): 3.5 min on 16 vCPUs (AMD EPYC).", "r²SCAN+rVV10 single point with independent-particle optics, 2 runs (16 atoms, 48 k-points): 70 s (1 k-point for the optics, 25 empty bands) and 13 min (79 empty bands) on 4 vCPUs (AMD EPYC).", "Together these used 1.9 vCPU-hours."]}}